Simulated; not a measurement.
{"formula": "NaCdAlCl6", "space_group": "P312", "property": "refractive index and optical absorption", "method": {"name": "r²SCAN+rVV10 by independent particles, moved to HSE06's gap, without excitons, local fields, phonons or spin–orbit coupling", "program": "dft", "known_error": "In our tests on 54 crystals with direct gaps over 1.2 eV, it missed the refractive index measured below the gap by 3% on average, while Abbe numbers were about a quarter too high, and absorption near the edge was often only half the measured."}, "notes": ["The onsets rest on HSE06's gap, which is too narrow in such halides, and leave out excitons, which lower a real edge and so take back part of that error. In our tests on five, that gap lay from 1.5 eV under the measured edge of absorption to 0.3 above it.", "The remaining notes are on the crystal's structure and ground state.", "The gap of a halide in r²SCAN+rVV10 is typically 25 to 35% too narrow, by our tests."], "values": {"refractive_index_at_long_wavelengths": 1.75, "electronic_permittivity": 3.06, "refractive_index_at_589_nm": 1.77, "refractive_index_at_589_nm_by_polarisation": {"across c": 1.79, "along c": 1.75}, "birefringence_at_long_wavelengths": 0.031, "birefringence_at_589_nm": 0.033, "abbe_number": 45, "onset_of_direct_absorption_at_1_per_μm_eV": 5.81, "onset_above_band_gap_eV": 0.16, "onset_of_direct_absorption_at_10_per_μm_eV": 6.39, "direct_absorption_at_589_nm_per_μm": 0, "efficiency_of_an_ideal_solar_cell_0.5_μm_thick_by_direct_absorption_percent": 0.0}, "structure": {"cell": {"a": 6.39, "c": 5.958}, "sites": [["Na", "1a", 0, 0, 0], ["Cd", "1d", "1/3", "2/3", 0.5], ["Al", "1f", "2/3", "1/3", 0.5], ["Cl", "6l", 0.374, 0.0328, 0.7296]], "relaxed_in": "r²SCAN+rVV10", "starting_structure": "a calculated one from the Alexandria database"}, "ground_state": {"method": "r²SCAN+rVV10", "program": "dft", "energy_above_hull_meV_per_atom": 31, "magnetic_order": "none"}, "notes_on_the_results": {"notes": ["Every transition is moved up by 0.77 eV, which makes the least direct gap 5.74 eV, as in HSE06. The band gap in HSE06 is 5.65 eV, and without phonons nothing is absorbed between the two.", "The transition across r²SCAN+rVV10's least direct gap, at Γ, is allowed: its Kane energy 2|p|²/m is 1.20 eV, as a mean over polarisations (1.8 across c and 0.00 along c). That is summed over the 2 transitions within about 0.03 eV of the lowest. Another strong transition lies only 0.07 eV higher, and isn't counted.", "The polarisations' onsets lie close together: their spread, from where one reaches 1 per μm to where all do, is 0.02 eV.", "Up to 13 eV, the mean ε₂, smoothed by 0.1 eV, has peaks of 2.1 at 7.3 eV, 3.0 at 8.6 eV, 6.5 at 9.8 eV and 5.0 at 11.9 eV."]}, "run_times": {"this_property": ["HSE06 single point with band energies (9 atoms, 36 k-points, bands at 4 k-points): 16 s on 16 vCPUs (Intel Xeon).", "r²SCAN+rVV10 single point with independent-particle optics (9 atoms, 96 k-points, 77 bands, k·p interpolation between the k-points): 29 s on 4 vCPUs (Intel Xeon).", "r²SCAN+rVV10 single point with independent-particle optics (9 atoms, 96 k-points, 1 k-point for the optics, 23 empty bands): 16 s on 4 vCPUs (Intel Xeon).", "Together these used 7.3 vCPU-minutes."]}}